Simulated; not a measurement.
{"formula": "MoAl3", "space_group": "Immm", "property": "electric field gradients and quadrupole couplings", "method": {"name": "r²SCAN", "program": "dft", "known_error": "In our tests on 74 crystals, none a known magnet or with a U, 83 quadrupole couplings lay typically 10% from the measured ones, but small ones can be far off, and in four salts with nearly degenerate d orbitals Fe's Mössbauer splittings were mostly 1.6 to 3 times too large."}, "notes": ["The gradients are for atoms at rest. Vzz is the tensor's principal value of largest size. A coupling is the size of eQVzz/h, for the isotope's tabulated quadrupole moment Q (Stone, IAEA, INDC(NDS)-0833, 2021). A site's number counts its element's sites in the structure's order.", "The gradients are those of the magnetic state, whose order, uneven filling of the orbitals or slight distortion can give a site a gradient or an asymmetry that the structure's symmetry forbids. Where it makes a site's atoms differ, the largest is given. An NQR line leaves out the hyperfine field of that order, which would split it.", "The remaining notes are on the crystal's structure and ground state.", "r²SCAN can give a metal moments that are too large, or that the real one lacks, and can choose the wrong order."], "caution": "Some of these results are doubtful; see the notes after them.", "structure": {"cell": {"a": 3.647, "b": 3.956, "c": 8.297}, "sites": [["Mo", "2a", 0, 0, 0], ["Al", "2c", 0.5, 0.5, 0], ["Al", "4j", 0.5, 0, 0.2491]], "relaxed_in": "r²SCAN", "starting_structure": "a calculated one from the Alexandria database"}, "values": {"sites": {"Mo": {"Vzz_1e21_V_per_m2": 6.43, "asymmetry": 0.95, "isotope": "95Mo", "quadrupole_coupling_size_MHz": 3.42, "highest_NQR_line_MHz": 0.911}, "Al1": {"Vzz_1e21_V_per_m2": 4.04, "asymmetry": 0.25, "Vzz_axis": "along c", "isotope": "27Al", "quadrupole_coupling_size_MHz": 14.3, "highest_NQR_line_MHz": 4.24}, "Al2": {"Vzz_1e21_V_per_m2": -1.14, "asymmetry": 0.21, "Vzz_axis": "along c", "isotope": "27Al", "quadrupole_coupling_size_MHz": 4.03, "highest_NQR_line_MHz": 1.2}}}, "ground_state": {"method": "r²SCAN", "program": "dft", "energy_above_hull_meV_per_atom": 44, "magnetic_order": "antiferromagnetic"}, "notes_on_the_results": {"notes": ["By Löwdin's projections, Al1's p orbital along the axis of Vzz holds 0.54 electrons, and the two across it 0.74 each on average; Al2's p orbital along the axis of Vzz holds 0.80 electrons, and the two across it 0.71 each on average. These counts move charge from anions to cations, so they compare only between sites with like neighbours, and to about 0.03 electron. In our tests such counts followed large changes of a gradient, but not always those of about 10%.", "At Mo, a coarser mesh of k-points may change the gradient by up to a quarter, or by 0.04 × 10²¹ V/m² where it is small.", "Where the asymmetry is near 1, Vzz's sign and axis say little.", "The remaining notes are on the crystal's structure and ground state.", "The crystal lies 44 meV per atom above another structure of this formula, one from the Materials Project in space group C2/m."]}, "run_times": {"this_property": ["r²SCAN single point with electric field gradients, 2 runs (8 atoms, spin-polarised): 14 s (1,536 k-points) and 59 s (3,240 k-points) on 16 vCPUs.", "r²SCAN single point (8 atoms, 1,920 k-points, spin-polarised): 63 s on 16 vCPUs (Intel Xeon).", "Together these used 36 vCPU-minutes."]}}